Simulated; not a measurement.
{"formula": "BaPdScS3", "space_group": "Cmcm", "property": "electric field gradients and quadrupole couplings", "method": {"name": "r²SCAN", "program": "dft", "known_error": "In our tests on 74 crystals, 83 quadrupole couplings of various elements lay typically 10% from the measured ones, and within 25% four times in five, though small ones can be far off."}, "notes": ["The gradients are for atoms at rest. Vzz is the tensor's principal value of largest size. A coupling is the size of eQVzz/h, for the isotope's tabulated quadrupole moment Q (Stone, IAEA, INDC(NDS)-0833, 2021). A site's number counts its element's sites in the structure's order."], "caution": "Some of these results are doubtful; see the notes after them.", "structure": {"cell": {"a": 3.865, "b": 13.785, "c": 9.87}, "sites": [["Ba", "4c", 0, 0.2511, 0.25], ["Pd", "4c", 0, 0.5267, 0.25], ["Sc", "4a", 0, 0, 0], ["S", "4c", 0, 0.9295, 0.25], ["S", "8f", 0, 0.3709, 0.5483]], "relaxed_in": "r²SCAN", "starting_structure": "a calculated one from the Open Quantum Materials Database"}, "values": {"sites": {"Ba": {"Vzz_1e21_V_per_m2": 5.12, "asymmetry": 0.49, "isotope": "137Ba", "quadrupole_coupling_size_MHz": 29.2, "highest_NQR_line_MHz": 15.2}, "Pd": {"Vzz_1e21_V_per_m2": null}, "Sc": {"Vzz_1e21_V_per_m2": 1.17, "asymmetry": 0.15, "Vzz_axis": "at 54° to its shortest bond (to S)", "isotope": "45Sc", "quadrupole_coupling_size_MHz": 6.2, "highest_NQR_line_MHz": 1.33}, "S1": {"Vzz_1e21_V_per_m2": 7.79, "asymmetry": 0.14, "isotope": "33S", "quadrupole_coupling_size_MHz": 13.1, "highest_NQR_line_MHz": 6.56}, "S2": {"Vzz_1e21_V_per_m2": 4.35, "asymmetry": 0.62, "isotope": "33S", "quadrupole_coupling_size_MHz": 7.3, "highest_NQR_line_MHz": 3.87}}}, "ground_state": {"method": "r²SCAN", "program": "dft", "energy_above_hull_meV_per_atom": 119, "magnetic_order": "none"}, "notes_on_the_results": {"notes": ["In 10²¹ V/m², Vzz comes out as −8.61 (asymmetry 0.13) at Pd. That isn't given as a value, since it's what is left of large parts that cancel, on which our codes have disagreed.", "Among the atoms of Sc, Vzz lies along 2 different directions.", "At Ba, S1 and S2, a coarser mesh of k-points may change the gradient by up to a quarter, or by 0.04 × 10²¹ V/m² where it is small."]}, "run_times": {"this_property": ["r²SCAN single point with electric field gradients, 2 runs (12 atoms): 9 s (432 k-points) and 19 s (800 k-points) on 16 vCPUs."]}}